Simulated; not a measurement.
{"formula": "Sc2Pd2Al3", "space_group": "C2/m", "property": "relaxed structure and formation energy", "method": {"name": "r²SCAN", "program": "dft", "known_error": "On alloys and other crystals with few anions or none in our tests, it missed measured formation enthalpies by 0.05 eV per atom and volumes by 1.5% on average. Its competing phases and elements may have used any of our builds. Put on one zero, their energies agreed within 0.13 meV per atom in nine of ten, but about one magnetic run in fifty ended in another state."}, "notes": ["A learned potential took the relaxation's first steps, and DFT finished it. No distortion of lower symmetry was looked for, except any that an order of spins or orbitals brings, so the crystal may be unstable against one.", "The hull is built from a list of measured and predicted phases of these elements, in the same method. Most of those were relaxed by a learned potential and then loosely by DFT, which in a few left the potential's cell as it was.", "In our tests the cohesive energies of 22 transition metals missed by 0.4 eV per atom on average, and a compound carries its elements' errors in proportion.", "The states at the Fermi level are averaged over about 0.1 eV.", "A label such as Al1 counts that element's sites, in the structure's order.", "The formation energy is relative to hcp Sc (ferromagnetic in r²SCAN, unlike the real metal; the moments lower that metal by about 40 meV per Sc atom), fcc Pd (ferromagnetic in r²SCAN, unlike the real metal; the moments lower that metal by about 10 meV per Pd atom) and fcc Al.", "Our list of phases has no other structure of this formula, so none was compared."], "values": {"formation_energy_eV_per_atom": -0.807, "energy_above_hull_meV_per_atom": 46, "cohesive_energy_eV_per_atom": 4.67, "band_gap_eV": 0.0, "states_at_fermi_level_per_eV_per_atom": 0.6, "unenhanced_sommerfeld_coefficient_mJ_per_K2_per_mol_of_atoms": 1.42, "density_g_per_cm3": 5.22, "volume_Å3_per_atom": 17.44, "magnetic_order": "none", "dimensions_of_bonding": 3, "is_polar": false, "nearest_neighbours_Å": {"Pd–Al": 2.52, "Sc–Pd": 2.75}, "neighbours": {"Sc": "4 Pd (1 at 2.75, 1 at 2.89 and 2 at 2.94 Å), 8 Al at 2.99 to 3.21 Å and 3 Sc (2 at 3.51 and 1 at 3.64 Å)", "Pd": "5 Al (1 at 2.52, 2 at 2.59 and 2 at 2.63 Å), 4 Sc (1 at 2.75, 1 at 2.89 and 2 at 2.94 Å) and 1 Pd at 3.00 Å", "Al1": "4 Pd at 2.59 Å, 2 Al at 2.69 Å and 6 Sc (2 at 3.11 and 4 at 3.19 Å)", "Al2": "3 Pd (1 at 2.52 and 2 at 2.63 Å), 4 Al (1 at 2.69, 1 at 2.73 and 2 at 3.09 Å) and 5 Sc (2 at 2.99, 1 at 3.08 and 2 at 3.21 Å)"}, "lowest_mixture_of_other_formulas": [{"formula": "Sc6Pd5Al7", "space_group": "P6_3/mcm", "share_of_atoms": 0.643, "formation_energy_eV_per_atom": -0.864, "structure_is_by_analogy": true}, {"formula": "ScPdAl2", "space_group": "Cmcm", "share_of_atoms": 0.286, "formation_energy_eV_per_atom": -0.809, "structure_is_by_analogy": true}, {"formula": "PdAl", "space_group": "P2_13", "share_of_atoms": 0.071, "formation_energy_eV_per_atom": -0.926, "structure_is_from": "the Materials Project"}], "energy_above_that_mixture_meV_per_atom": 46}, "structure": {"cell": {"a": 9.578, "b": 4.216, "c": 6.565, "beta": 112.93}, "sites": [["Sc", "4i", 0.3527, 0, 0.2217], ["Pd", "4i", 0.3631, 0, 0.7871], ["Al", "2a", 0, 0, 0], ["Al", "4i", 0.1229, 0, 0.444]], "relaxed_in": "r²SCAN", "before_relaxation": {"source": "a calculated one from the Alexandria database", "space_group": "C2/m", "cell": {"a": 9.597, "b": 4.24, "c": 6.604, "beta": 112.9}, "sites": [["Sc", "4i", 0.3523, 0, 0.2223], ["Pd", "4i", 0.3622, 0, 0.7876], ["Al", "2a", 0, 0, 0], ["Al", "4i", 0.1209, 0, 0.4437]]}}, "notes_on_the_results": {"notes": ["No lower state came from starting with parallel or opposed spins."]}, "run_times": {"relaxation_and_ground_state": ["The learned potential PET-MAD, first guess at the structure, which DFT may not use (7 atoms): 16 s on 4 vCPUs (AMD EPYC).", "r²SCAN single point, 6 runs (7 atoms): from 10 s (288 k-points, light settings) to 19 s (288 k-points, spin-polarised, light settings) on 4 vCPUs (AMD EPYC), summing to 94 s.", "r²SCAN single point, 5 runs: from 10 s (7 atoms, 800 k-points) to 15 s (14 atoms, 144 k-points, spin-polarised, light settings) on 16 vCPUs (AMD EPYC), summing to 58 s.", "r²SCAN relaxation, 2 runs (7 atoms): 10 s (336 k-points, 6 steps) and 14 s (800 k-points, 4 steps) on 16 vCPUs (AMD EPYC).", "r²SCAN single point with band energies (7 atoms, 400 k-points, bands at 482 k-points): 10 s on 16 vCPUs (AMD EPYC).", "Together these used 32 vCPU-minutes."]}}